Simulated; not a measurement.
{"formula": "Zr6NiSn2H10", "space_group": "P-62c", "property": "electric field gradients and quadrupole couplings", "method": {"name": "r²SCAN", "program": "our DFT code", "known_error": "In our tests on 74 crystals, 83 quadrupole couplings of various elements lay typically 10% from the measured ones, and within 25% four times in five, though small ones can be far off."}, "notes": ["The gradients are for atoms at rest. Vzz is the tensor's principal value of largest size. A coupling is the size of eQVzz/h, for the isotope's tabulated quadrupole moment Q (Stone, IAEA, INDC(NDS)-0833, 2021). A site's number counts its element's sites in the structure's order.", "Spin–orbit coupling is left out, which can move the gradients at and beside Sn. In our tests it moved some heavy elements' by next to nothing, and Bi's in Bi₂Se₃ by over half.", "The gradient at Ni is less sure than the known error says. In our repeats of gradients over 0.3 × 10²¹ V/m² that passed our other checks, our DFT code's and VASP's sizes differed by over a quarter at 17 of 48 sites of Ni and 12 of 44 of Ir, against 4% of all others.", "At Zr1, Zr2, Ni and Sn, a coarser mesh of k-points may change the gradient by up to a quarter, or by 0.04 × 10²¹ V/m² where it is small.", "Our tests had no ²H."], "values": {"sites": {"Zr1": {"Vzz_1e21_V_per_m2": 4.81, "asymmetry": 0.6, "isotope": "91Zr", "quadrupole_coupling_size_MHz": 20.5, "highest_NQR_line_MHz": 5.78}, "Zr2": {"Vzz_1e21_V_per_m2": -3.6, "asymmetry": 0.7, "isotope": "91Zr", "quadrupole_coupling_size_MHz": 15.3, "highest_NQR_line_MHz": 4.26}, "Ni": {"Vzz_1e21_V_per_m2": -2.7, "asymmetry": 0.0, "isotope": "61Ni", "quadrupole_coupling_size_MHz": 10.6, "highest_NQR_line_MHz": 5.29}, "Sn": {"Vzz_1e21_V_per_m2": 11.2, "asymmetry": 0.0}, "H1": {"Vzz_1e21_V_per_m2": -0.33, "asymmetry": 0.0, "Vzz_axis": "along c (towards a neighbouring Ni)", "isotope": "2H", "quadrupole_coupling_size_MHz": 0.023, "highest_NQR_line_MHz": 0.017}, "H2": {"Vzz_1e21_V_per_m2": 0.21, "asymmetry": 0.37, "Vzz_axis": "at 28° to its shortest bond (to Zr)", "isotope": "2H", "quadrupole_coupling_size_MHz": 0.015, "highest_NQR_line_MHz": 0.012}, "H3": {"Vzz_1e21_V_per_m2": -0.12, "asymmetry": 0.59, "Vzz_axis": "at right angles to c (towards a neighbouring H)", "isotope": "2H", "quadrupole_coupling_size_MHz": 0.0082, "highest_NQR_line_MHz": 0.0074}, "H4": {"Vzz_1e21_V_per_m2": -0.16, "asymmetry": 0.33, "Vzz_axis": "at right angles to c", "isotope": "2H", "quadrupole_coupling_size_MHz": 0.011, "highest_NQR_line_MHz": 0.009}}}, "structure": {"cell": {"a": 8.138, "c": 7.321}, "sites": [["Zr", "6g", 0.2579, 0, 0], ["Zr", "6h", 0.0486, 0.6328, 0.25], ["Ni", "2b", 0, 0, 0.25], ["Sn", "4f", "1/3", "2/3", 0.5408], ["H", "2a", 0, 0, 0], ["H", "6g", 0.7269, 0, 0], ["H", "6h", 0.1032, 0.4014, 0.25], ["H", "6h", 0.2366, 0.1173, 0.25]], "relaxed_in": "r²SCAN", "starting_structure": "a calculated one from the Materials Project"}, "ground_state": {"method": "r²SCAN", "program": "our DFT code", "energy_above_hull_meV_per_atom": 102, "magnetic_order": "none"}, "run_times": {"this_property": ["Our DFT code, r²SCAN single point with electric field gradients, 2 runs (38 atoms): 22 s (150 k-points) and 32 s (7×7×7 k-mesh) on 16 vCPUs (AMD EPYC)."]}}